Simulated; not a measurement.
{"title": "Surface group's replacement, on hydroxylated α-Al₂O₃(0001), with 15.3 bridging OH per nm²: phenol replaces a surface OH with OPh, releasing H₂O", "sort": "surface group's replacement", "process": "Steps of this sort occur in a surface's treatment before or during atomic layer deposition. These molecules and this surface are one of many combinations that were calculated for comparison, and need not be a working process.", "equation": "OH* + phenol → OPh* + H₂O", "notation": "A star marks what is bound to the surface.", "surface": "hydroxylated α-Al₂O₃(0001), with 15.3 bridging OH per nm²", "molecules": ["phenol", "H₂O, water"], "series": [{"series": "on several surfaces: phenol replaces a surface OH with OPh, releasing H₂O", "what_changes": "the surface", "here": "hydroxylated α-Al₂O₃(0001), with 15.3 bridging OH per nm²"}, {"series": "on hydroxylated α-Al₂O₃(0001), with 15.3 bridging OH per nm²: HY replaces a surface OH with Y, releasing H₂O", "what_changes": "the molecule HY", "here": "phenol"}], "method": {"slab": "The slab was cut from the bulk crystal, with 4 Al–O₃–Al layers, of which the lowest is held. Each outer Al was replaced by three H. Its back is bare and relaxed. The cell has r²SCAN+rVV10's own lattice constants. For this record DFT relaxed all but the 35 held atoms of the slab's 154 (Al₄₉H₂₁O₈₄), in a periodic cell of 12.58 by 12.58 Å at 120° (1.37 nm²) that is 25 Å high. Any DFT that went into making the slab beforehand, as for its lattice constants, was done in our DFT code, another plane-wave PAW code.", "dft": "Plane-wave PAW DFT in VASP 6.6.1, with a cutoff of 500 eV, the Γ point alone, Gaussian smearing of 0.01 eV and a dipole correction. Each gas is one molecule in a box, at the same cutoff. The PAW datasets are VASP's Al, C_GW_new, H_GW and O_GW_new, whose projectors are applied in real space on slabs. Structures were converged on r²SCAN+rVV10's own forces, to 0.03 eV/Å unless a doubt says otherwise, by our optimiser, in which a learned potential only chooses the next point. Each energy is then a single point from a fresh start, with its total moment held at a whole number. Where a closed shell on a slab had orbitals that polarise easily, or a narrow gap, a start with opposed moments was tried too, and a triplet if that won, if the gap was narrow or, in r²SCAN+rVV10, if one atom had filled and empty levels close together. A molecule with a small gap was tried at other total moments. Other methods began from r²SCAN+rVV10's moments, and on a slab kept an open shell's total. The lowest state is given, and that search can miss a lower one. The values in HSE06-D3(BJ), rev-vdW-DF2 and RPBE are such single points on r²SCAN+rVV10's structures, and not those methods' own minima or saddles. RPBE has no dispersion term, so can put a state that dispersion binds, as it does a large adsorbed molecule, far too high. Short launches in RPBE start each run, seed its spins, and print the charges of r²SCAN+rVV10's orbitals, which they then hold still. Their energies and forces, of which VASP can warn, aren't used.", "search": "Paths were searched with the potential PET-MAD (PET-MAD-S 1.6, learned from r²SCAN without spin), with D3(BJ) added. From 8 choices of reacting atoms it relaxed 160 poses with the bonds half made, tried to climb from 32 of them to saddles, and drove the bonds from 20 other starts, and found 13 paths, repeats included. The choices were of these sorts: in place of an OH bonded to two Al, with the molecule's hydrogen going straight to the OH; in place of an OH bonded to two Al, with the molecule's proton passed on by an OH bonded to two Al. A second learned potential made 178 further searches for saddles and relaxed 200 poses of the adsorbed gas. 4 of the lowest paths were then tried in DFT. The record gives one that runs downhill from the gas if there is one, and otherwise the lowest, preferring those without side reactions. Each saddle has a negative curvature in DFT, and was followed down on both sides. A lower path, or another reaction altogether, may exist. Any barrier between the gas and the path's start wasn't searched for in DFT.", "zero_point_terms": "They are harmonic, from the vibrations of 20 atoms at and around the reacting bonds, with all the others held. Each is for r²SCAN+rVV10's own states, and needn't suit a method whose value is between others. None is given for a value whose free molecule isn't wholly among those atoms. DFT's are from central differences of 0.03 Å, which soften the turning of an X–H, so that a free H₂'s or HF's reads up to about 200i cm⁻¹. "}, "known_errors": ["This sort of step hasn't been checked against measurements. Where 17 of our saddles' energies from the gas were set against experiments, mostly for small molecules on silicon and metals, r²SCAN+rVV10 was off by 0.38 eV on average (70% of their mean size), and too low in 16. On the same structures the error was 0.30 eV (55%) in rev-vdW-DF2, 0.28 eV (51%) in RPBE. These checks, and any counts of repeated searches, are from calculations in our DFT code, another code. On our DFT code's structures for 81 cases, VASP's barriers and energies differed from that code's by a mean 0.016 eV in r²SCAN+rVV10 (1.4% of their mean size), by 0.009 eV or less in HSE06-D3(BJ) and RPBE (under 1%), and by 0.031 eV in rev-vdW-DF2 (3%). In the 38 quickest of 64 cases that were repeated whole, r²SCAN+rVV10's values differed by a median 0.013 eV (1%). But three of those searches ended with another path or site, and had values up to fourfold, or 1.5 eV, apart.", "In 97 random steps of this kind, searched with one potential, a second search with twice the tries found a path more than 0.1 eV lower, or one with no barrier, in 16, where barriers averaged 0.9 eV. Three slower ones hadn't ended, and neither search can find a mechanism that wasn't among its routes.", "In our DFT code, a finer k-mesh moved barriers and reaction energies by under 0.01 eV on average (under 1%), and by 0.17 eV at most.", "Energies are electronic ones, extrapolated to no smearing, with no zero-point, thermal or entropy terms and no spin–orbit coupling. They hold for this slab and coverage, and the slab's size wasn't varied for this case."], "reacting_bonds": {"site_and_mechanism": "in place of an OH bonded to two Al, with the molecule's hydrogen going straight to the OH", "bonds_to_form": ["H162–O128", "Al109–O155"], "bonds_to_break": ["O155–H162"], "bonds_free_to_break_or_stay": ["Al100–O128", "Al109–O128"]}, "outcome": "Two saddles were found on the path.", "values": [{"quantity": "barrier", "definition": "The energy of saddle 2 less that of the adsorbed complex. It's the path's largest rise from a minimum to a later saddle. The path itself starts 0.08 eV above the latter, and no barrier between those two was calculated.", "eV": {"r²SCAN+rVV10": 1.62, "HSE06-D3(BJ)": 1.51, "rev-vdW-DF2": 1.43, "RPBE": 1.1}, "agreement": "The slab's 3 methods with dispersion span 0.19 eV, or 12% of r²SCAN+rVV10's value.", "zero_point_term_to_add_eV": {"r²SCAN+rVV10": -0.07}}, {"quantity": "saddle's energy from the gas", "definition": "The energy of saddle 2 less that of the reactants apart. It's negative where the saddle lies below the gas's level.", "eV": {"r²SCAN+rVV10": 0.66, "HSE06-D3(BJ)": 0.51, "rev-vdW-DF2": 0.55, "RPBE": 1.17}, "agreement": "The slab's 3 methods with dispersion agree on the sign, and span 0.15 eV, or 23% of r²SCAN+rVV10's value. RPBE, without dispersion, has the same sign as r²SCAN+rVV10."}, {"quantity": "reverse barrier", "definition": "The energy of saddle 2 less that of the path's end. It's the largest such rise on the way back from the path's end.", "eV": {"r²SCAN+rVV10": 1.0, "HSE06-D3(BJ)": 0.9, "rev-vdW-DF2": 0.83, "RPBE": 0.39}, "agreement": "The slab's 3 methods with dispersion span 0.17 eV, or 17% of r²SCAN+rVV10's value.", "zero_point_term_to_add_eV": {"r²SCAN+rVV10": -0.02}}, {"quantity": "largest rise", "definition": "Each method's own largest rise from one state to a later one, between the reactants and the products, among the states that it calculated. In r²SCAN+rVV10 it's from the adsorbed complex to saddle 2.", "eV": {"r²SCAN+rVV10": 1.62, "HSE06-D3(BJ)": 1.51, "rev-vdW-DF2": 1.43, "RPBE": 1.17}, "agreement": "The slab's 3 methods with dispersion span 0.19 eV, or 12% of r²SCAN+rVV10's value.", "zero_point_term_to_add_eV": {"r²SCAN+rVV10": -0.07}}, {"quantity": "adsorption energy", "definition": "The energy of the adsorbed complex less that of the reactants apart. It's negative where the gas binds, before it reacts. Only places near the reacting sites were searched.", "eV": {"r²SCAN+rVV10": -0.96, "HSE06-D3(BJ)": -1.0, "rev-vdW-DF2": -0.88, "RPBE": 0.07}, "agreement": "The slab's 3 methods with dispersion agree on the sign, and span 0.12 eV, or 12% of r²SCAN+rVV10's value. RPBE, without dispersion, has the opposite sign to r²SCAN+rVV10."}, {"quantity": "reaction energy", "definition": "The energy of the products apart less that of the reactants apart. It's negative where the step releases energy. The surface after was relaxed from this path's end, and may not be in its lowest form.", "eV": {"r²SCAN+rVV10": 0.23, "HSE06-D3(BJ)": 0.12, "rev-vdW-DF2": 0.24, "RPBE": 0.9}, "agreement": "The slab's 3 methods with dispersion agree on the sign, and span 0.12 eV, or 52% of r²SCAN+rVV10's value. RPBE, without dispersion, has the same sign as r²SCAN+rVV10."}, {"quantity": "reaction energy to the lowest product found", "definition": "The same equation's energy, to the lowest product of a separate search over sites and conformers, which a learned potential proposed and DFT relaxed. No path to that product was calculated. This case's series take this value. Its route or site, before it relaxed: in place of an OH bonded to two Al, with the molecule's hydrogen going straight to the OH. In it Al100 is bonded to O86, O92, O81, O114, O121 and O155; Al109 is bonded to O123, O113, O155, O92, O88 and O80; O155 is bonded to C156, Al109 and Al100.", "eV": {"r²SCAN+rVV10": 0.07, "HSE06-D3(BJ)": -0.05, "rev-vdW-DF2": 0.1, "RPBE": 0.77}, "agreement": "The slab's 3 methods with dispersion disagree on the sign, and span 0.15 eV. RPBE, without dispersion, has the same sign as r²SCAN+rVV10."}, {"quantity": "reaction energy before anything leaves", "definition": "The energy of the path's end less that of the reactants apart.", "eV": {"r²SCAN+rVV10": -0.34, "HSE06-D3(BJ)": -0.39, "rev-vdW-DF2": -0.27, "RPBE": 0.79}, "agreement": "The slab's 3 methods with dispersion agree on the sign, and span 0.12 eV, or 35% of r²SCAN+rVV10's value. RPBE, without dispersion, has the opposite sign to r²SCAN+rVV10."}, {"quantity": "desorption energy of what leaves", "definition": "The energy of the products apart less that of the path's end. It includes the surface's relaxation afterwards, and no barrier to it was searched for.", "eV": {"r²SCAN+rVV10": 0.57, "HSE06-D3(BJ)": 0.51, "rev-vdW-DF2": 0.52, "RPBE": 0.11}, "agreement": "The slab's 3 methods with dispersion agree on the sign, and span 0.06 eV, or 11% of r²SCAN+rVV10's value. RPBE, without dispersion, has the same sign as r²SCAN+rVV10.", "zero_point_term_to_add_eV": {"r²SCAN+rVV10": -0.1}}], "notes": ["Where two minima follow each other on the path, the saddle between them wasn't located. They can differ in conformation or in bonding.", "No rate is given, since the barrier or the vibrations that were calculated don't support one.", "HSE06-D3(BJ)'s exact exchange is on VASP's coarser grid (PRECFOCK = Fast). "], "states": {"about": "All of these are r²SCAN+rVV10's, unless a key names another method. An atom's number is its place in the cell, and a bonded neighbour is any atom within about 1.3 times the sum of the covalent radii, which at a saddle can be a mere contact. Energies count from the surface before the step, with any arriving gas far away. An imaginary wavenumber is from DFT's curvature along a direction that the optimiser's model gave, so its size is roughly a lower limit. Stiff vibrations are the harmonic ones above 1300 cm⁻¹, of the atoms around the reacting bonds alone. A slab's gap and edges are those of the whole thin slab at its k-points, surface states and underside included, so they aren't the material's own. Where a molecule has no bound empty level, its LUMO is a state of its box. The dipole is the whole cell's, and is positive where its positive end is on top. Bader's charges are from VASP's smooth valence density, in basins that critic2 found, and in tests lay up to 0.23 e from those of our DFT code (about 6% of Si's, and 10% of H's). Bader's charges are left out where their basins were doubtful, and on a slab with covalent bonds between like atoms, where their signs can mislead. Hirshfeld's are on another scale, and are usually several times smaller. ", "in_order": [{"state": "the surface before the step", "is": "a minimum", "lengths_Å": {"Al100–O128": 1.92, "Al109–O128": 1.82}, "stiff_vibrations_per_cm": [3583, 3807, 3807, 3870, 3871], "bonded_neighbours_Å": {"Al100": "O92 1.89, O86 1.89, O81 1.89, O128 1.92, O121 1.93, O114 1.94", "Al109": "O128 1.82, O123 1.82, O113 1.83, O92 1.91, O88 1.94, O80 1.95", "O128": "H151 0.97, Al109 1.82, Al100 1.92"}, "bader_charges_e": {"Al100": 2.52, "Al109": 2.51, "O128": -1.53}, "hirshfeld_charges_e": {"Al100": 0.45, "Al109": 0.41, "O128": -0.3}, "gap_eV": {"r²SCAN+rVV10": 4.97, "HSE06-D3(BJ)": 5.65}, "band_edges_from_the_vacuum_eV": {"r²SCAN+rVV10": {"highest_filled": -5.57, "lowest_empty": -0.6}, "HSE06-D3(BJ)": {"highest_filled": -6.32, "lowest_empty": -0.67}}, "dipole_e_Å": 0.85}, {"state": "the arriving gas", "is": "a molecule of C₆H₆O", "lengths_Å": {"O155–H162": 0.96}, "stiff_vibrations_per_cm": [1323, 1414, 3776], "bonded_neighbours_Å": {"O155": "H162 0.96, C156 1.37", "H162": "O155 0.96"}, "hirshfeld_charges_e": {"O155": -0.19, "H162": 0.17}, "homo_lumo_gap_eV": {"r²SCAN+rVV10": 4.65, "HSE06-D3(BJ)": 5.44}}, {"state": "the adsorbed complex", "is": "a minimum off the path, the lowest that was found with the gas whole, which may lie at another site", "energy_eV": -0.96, "lengths_Å": {"O155–H162": 1.02, "H162–O129": 1.56, "O155–H142": 1.96}, "stiff_vibrations_per_cm": [1317, 1528, 2746, 3599, 3757, 3808, 3812, 3865], "bonded_neighbours_Å": {"O129": "H152 0.98, Al110 1.84, Al101 1.98", "H142": "O122 0.97", "O155": "H162 1.02, C156 1.36", "H162": "O155 1.02"}, "hirshfeld_charges_e": {"O129": -0.24, "H142": 0.12, "O155": -0.19, "H162": 0.11}, "gap_eV": {"r²SCAN+rVV10": 4.6, "HSE06-D3(BJ)": 5.33}, "dipole_e_Å": 0.61}, {"state": "the path's start", "is": "a minimum", "energy_eV": -0.88, "lengths_Å": {"H162–O128": 1.65, "Al109–O155": 3.36, "O155–H162": 1.0, "Al100–O128": 1.96, "Al109–O128": 1.85}}, {"state": "intermediate 1", "is": "a minimum", "energy_eV": -0.88, "lengths_Å": {"H162–O128": 1.69, "Al109–O155": 3.35, "O155–H162": 1.0, "Al100–O128": 1.98, "Al109–O128": 1.85}}, {"state": "saddle 1", "is": "a saddle", "energy_eV": 0.57, "lengths_Å": {"H162–O128": 1.03, "Al109–O155": 3.59, "O155–H162": 1.56, "Al100–O128": 3.51, "Al109–O128": 3.36}, "angles_deg": {"O155–H162–O128": 174, "Al100–O128–H162": 120, "Al109–O128–H162": 76, "H162–O155–Al109": 65, "O128–Al109–O155": 43}, "stiff_vibrations_per_cm": [1389, 1701, 2596, 2981, 3630, 3681, 3737, 3803], "bonded_neighbours_Å": {"Al100": "O86 1.77, O92 1.84, O81 1.84, O114 1.87, O121 1.91", "Al109": "O123 1.76, O113 1.76, O80 1.81, O88 1.89, O92 1.89", "O128": "H151 0.96, H162 1.03", "O155": "C156 1.31", "H162": "O128 1.03"}, "hirshfeld_charges_e": {"Al100": 0.51, "Al109": 0.48, "O128": -0.26, "O155": -0.25, "H162": 0.1}, "gap_eV": {"r²SCAN+rVV10": 3.74, "HSE06-D3(BJ)": 4.18}, "dipole_e_Å": -0.05}, {"state": "intermediate 2", "is": "a minimum", "energy_eV": 0.55, "lengths_Å": {"H162–O128": 1.03, "Al109–O155": 3.61, "O155–H162": 1.56, "Al100–O128": 3.65, "Al109–O128": 3.78}}, {"state": "intermediate 3", "is": "a minimum", "energy_eV": 0.55, "lengths_Å": {"H162–O128": 1.06, "Al109–O155": 3.48, "O155–H162": 1.42, "Al100–O128": 3.67, "Al109–O128": 4.41}}, {"state": "saddle 2", "is": "a saddle", "energy_eV": 0.66, "lengths_Å": {"H162–O128": 1.04, "Al109–O155": 2.73, "O155–H162": 1.47, "Al100–O128": 3.68, "Al109–O128": 4.6}, "angles_deg": {"O155–H162–O128": 169, "Al100–O128–H162": 74, "Al109–O128–H162": 36, "H162–O155–Al109": 128, "O128–Al109–O155": 27}, "stiff_vibrations_per_cm": [1353, 1648, 2454, 3469, 3564, 3680, 3722, 3861], "bonded_neighbours_Å": {"Al100": "O86 1.78, O114 1.83, O92 1.84, O81 1.86, O121 1.91", "Al109": "O123 1.77, O113 1.78, O80 1.85, O88 1.89, O92 1.91", "O128": "H151 0.96, H162 1.04", "O155": "C156 1.32", "H162": "O128 1.04"}, "hirshfeld_charges_e": {"Al100": 0.5, "Al109": 0.49, "O128": -0.25, "O155": -0.24, "H162": 0.09}, "gap_eV": {"r²SCAN+rVV10": 4.04, "HSE06-D3(BJ)": 4.43}, "dipole_e_Å": 0.27}, {"state": "the path's end", "is": "a minimum", "energy_eV": -0.34, "lengths_Å": {"H162–O128": 0.96, "Al109–O155": 1.85, "O155–H162": 4.76, "Al100–O128": 3.96, "Al109–O128": 5.48}, "stiff_vibrations_per_cm": [1307, 1596, 3360, 3669, 3796, 3845, 3849, 3875], "bonded_neighbours_Å": {"Al100": "O92 1.87, O114 1.87, O86 1.88, O81 1.88, O121 1.90, O155 2.15", "Al109": "O123 1.81, O113 1.82, O155 1.85, O92 1.91, O88 1.93, O80 1.93", "O128": "H162 0.96, H151 0.98", "O155": "C156 1.35, Al109 1.85, Al100 2.15", "H162": "O128 0.96"}, "hirshfeld_charges_e": {"Al100": 0.47, "Al109": 0.41, "O128": -0.25, "O155": -0.18, "H162": 0.16}, "gap_eV": {"r²SCAN+rVV10": 4.43, "HSE06-D3(BJ)": 4.83}, "dipole_e_Å": 0.69, "other_bonds_since_the_reactants": "Al100–O155 formed"}, {"state": "the surface after the step", "is": "a minimum", "lengths_Å": {"Al109–O155": 1.86}, "stiff_vibrations_per_cm": [1317, 3808, 3837, 3852, 3872], "bonded_neighbours_Å": {"Al100": "O86 1.86, O92 1.86, O81 1.87, O114 1.88, O121 1.92, O155 2.17", "Al109": "O123 1.81, O113 1.82, O155 1.86, O92 1.91, O88 1.93, O80 1.93", "O155": "C156 1.35, Al109 1.86, Al100 2.17"}, "hirshfeld_charges_e": {"Al100": 0.47, "Al109": 0.41, "O155": -0.18}, "gap_eV": {"r²SCAN+rVV10": 4.39, "HSE06-D3(BJ)": 5.05}, "band_edges_from_the_vacuum_eV": {"r²SCAN+rVV10": {"highest_filled": -5.38, "lowest_empty": -0.99}, "HSE06-D3(BJ)": {"highest_filled": -5.83, "lowest_empty": -0.78}}, "dipole_e_Å": 0.66, "other_bonds_since_the_reactants": "Al100–O155 formed"}, {"state": "the leaving gas", "is": "a molecule of H₂O", "lengths_Å": {"H162–O128": 0.96}, "stiff_vibrations_per_cm": [1637, 3783, 3887], "bonded_neighbours_Å": {"O128": "H151 0.96, H162 0.96", "H162": "O128 0.96"}, "bader_charges_e": {"O128": -1.25, "H162": 0.63}, "hirshfeld_charges_e": {"O128": -0.31, "H162": 0.15}, "homo_lumo_gap_eV": {"r²SCAN+rVV10": 7.19, "HSE06-D3(BJ)": 7.95}}]}, "structures": {"about": "Positions in Å of the reacting groups and the atoms that hold them, with the vacuum along +z. The slab is periodic in its plane, so two bonded atoms may be printed a cell apart. The minima and saddles are r²SCAN+rVV10's.", "the path's start": "O80 3.86 1.67 10.45; O81 2.97 6.34 10.47; O86 0.21 5.63 10.46; O88 4.70 4.07 10.46; O92 2.20 3.60 10.46; Al100 1.79 5.19 11.38; Al109 3.58 3.11 11.69; O113 2.44 2.01 12.58; O114 1.55 6.67 12.60; O121 0.62 4.23 12.58; O123 5.11 2.65 12.55; O128 3.19 4.65 12.63; H151 3.96 5.26 12.61; O155 3.06 3.49 14.99; C156 4.21 3.75 15.65; C157 4.70 2.79 16.54; C158 5.88 3.03 17.24; C159 6.59 4.21 17.05; C160 6.09 5.17 16.17; C161 4.90 4.95 15.48; H162 3.03 4.03 14.15; H163 4.15 1.87 16.67; H164 6.25 2.28 17.93; H165 7.51 4.39 17.59; H166 6.63 6.10 16.01; H167 4.52 5.70 14.79", "saddle 1": "O80 3.86 1.64 10.41; O81 2.98 6.30 10.43; O86 0.16 5.65 10.41; O88 4.67 4.08 10.51; O92 2.24 3.62 10.48; Al100 1.69 5.22 11.19; Al109 3.61 2.97 11.61; O113 2.46 2.03 12.57; O114 1.77 6.46 12.59; O121 0.70 4.22 12.48; O123 5.07 2.82 12.59; O128 2.77 4.55 14.46; H151 3.11 5.07 15.19; O155 3.13 2.06 15.06; C156 4.29 1.55 15.38; C157 4.46 0.15 15.53; C158 5.70 -0.41 15.78; C159 6.85 0.39 15.90; C160 6.70 1.77 15.81; C161 5.46 2.34 15.56; H162 2.95 3.57 14.75; H163 3.58 -0.48 15.42; H164 5.79 -1.49 15.90; H165 7.81 -0.06 16.11; H166 7.57 2.42 15.93; H167 5.35 3.43 15.52", "saddle 2": "O80 3.86 1.65 10.44; O81 2.97 6.30 10.45; O86 0.16 5.65 10.41; O88 4.67 4.09 10.52; O92 2.24 3.63 10.51; Al100 1.68 5.23 11.24; Al109 3.62 3.01 11.67; O113 2.44 2.02 12.56; O114 1.76 6.49 12.56; O121 0.66 4.24 12.51; O123 5.14 2.67 12.53; O128 1.35 5.36 14.90; H151 1.22 5.42 15.85; O155 3.28 3.95 14.20; C156 4.32 4.07 15.01; C157 4.97 2.92 15.53; C158 6.11 3.04 16.32; C159 6.64 4.28 16.63; C160 5.99 5.42 16.16; C161 4.85 5.33 15.37; H162 2.19 4.79 14.71; H163 4.55 1.94 15.31; H164 6.59 2.14 16.70; H165 7.53 4.37 17.25; H166 6.38 6.41 16.40; H167 4.37 6.22 14.98", "the path's end": "O80 3.87 1.68 10.46; O81 2.96 6.31 10.48; O86 0.20 5.62 10.45; O88 4.69 4.08 10.49; O92 2.22 3.61 10.51; Al100 1.76 5.19 11.40; Al109 3.59 3.10 11.73; O113 2.40 1.98 12.53; O114 1.55 6.65 12.54; O121 0.61 4.24 12.58; O123 5.15 2.63 12.54; O128 -0.03 5.74 14.89; H151 -0.76 5.91 14.26; O155 3.22 4.55 12.83; C156 3.34 4.57 14.18; C157 3.57 3.41 14.95; C158 3.69 3.47 16.33; C159 3.59 4.67 17.02; C160 3.39 5.83 16.27; C161 3.28 5.79 14.89; H162 -0.41 5.52 15.74; H163 3.70 2.45 14.48; H164 3.87 2.54 16.87; H165 3.68 4.71 18.09; H166 3.34 6.79 16.77; H167 3.21 6.72 14.35"}, "run_times": ["search for the step's paths with the learned potential PET-MAD and D3(BJ) (167 atoms): 11,312 s on 16 vCPUs (AMD EPYC).", "first guesses at the step's saddles with the learned potential PET-MAD and D3(BJ) (167 atoms): 388 s on 16 vCPUs (Intel Xeon).", "searches for saddles and their ends with a learned potential, and not DFT, 3 runs (167 atoms): 37 to 314 s each on one shared H100.", "turning groups about their bonds, with no energies: 3 s on 4 vCPUs (AMD EPYC).", "relaxations with a learned potential, and not DFT, 2 runs (164 to 167 atoms): 38 to 64 s each on one shared H100.", "checks of the proposed structures with the learned potential PET-MAD and D3(BJ), 2 runs (167 atoms): 27 to 203 s each on 8 vCPUs (Intel Xeon).", "r²SCAN+rVV10 relaxation in VASP, with the learned potential PET-MAD choosing the steps, 12 runs (154 to 167 atoms): 329 to 1,384 s each on 32 vCPUs (AMD EPYC, Intel Xeon).", "r²SCAN+rVV10 single point in VASP, after a rough start in RPBE, 19 runs (154 to 167 atoms): 318 to 1,386 s each on 32 vCPUs (AMD EPYC, Intel Xeon).", "r²SCAN+rVV10 relaxation of a molecule in VASP, with the learned potential PET-MAD choosing the steps, 2 runs (3 to 13 atoms): 79 to 187 s each on 8 vCPUs (AMD EPYC, Intel Xeon).", "r²SCAN+rVV10 single point of a molecule in VASP, after a rough start in RPBE, 2 runs (3 to 13 atoms): 77 to 124 s each on 8 vCPUs (AMD EPYC, Intel Xeon).", "r²SCAN+rVV10 search for saddles and their ends in VASP, with the learned potential PET-MAD choosing the steps (167 atoms): 38,829 s on 32 vCPUs (Intel Xeon).", "search for the lowest product with the learned potential PET-MAD and D3(BJ) (167 atoms): 610 s on 16 vCPUs (Intel Xeon).", "rev-vdW-DF2 single point in VASP, after a rough start in RPBE, 7 runs (154 to 167 atoms): 347 to 870 s each on 16 vCPUs (AMD EPYC, Intel Xeon).", "RPBE single point in VASP, after a rough start in RPBE, 7 runs (154 to 167 atoms): 189 to 822 s each on 16 vCPUs (AMD EPYC, Intel Xeon).", "HSE06-D3(BJ) single point in VASP, after a rough start in RPBE, 7 runs (154 to 167 atoms): 440 to 1,274 s each on 32 vCPUs (AMD EPYC, Intel Xeon).", "rev-vdW-DF2 single point of a molecule in VASP, after a rough start in RPBE, 2 runs (3 to 13 atoms): 31 to 73 s each on 8 vCPUs (AMD EPYC).", "RPBE single point of a molecule in VASP, after a rough start in RPBE, 2 runs (3 to 13 atoms): 20 to 39 s each on 8 vCPUs (AMD EPYC, Intel Xeon).", "HSE06-D3(BJ) single point of a molecule in VASP, after a rough start in RPBE, 2 runs (3 to 13 atoms): 27 to 53 s each on 8 vCPUs (AMD EPYC).", "r²SCAN+rVV10 force constants by finite differences in VASP, 6 runs (154 to 167 atoms): 10,924 to 23,395 s each on 32 vCPUs (AMD EPYC, Intel Xeon).", "r²SCAN+rVV10 force constants by finite differences in VASP, 2 runs (3 to 13 atoms): 263 to 775 s each on 8 vCPUs (AMD EPYC, Intel Xeon)."]}